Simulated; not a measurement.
{"material": "amorphous C₇₆H₁₄B₁₀ at 1.926 g/cm³", "nominal_atomic_percent": {"B": 10.0, "C": 76.0, "H": 14.0}, "how_its_cells_were_made": "Learned potentials (NEPs) cooled 6 melts of about 109 atoms (starting temperature 4000 K) at 35 to 140 K/ps, at the stated density. Of several coolings of each, the amorphous one of lowest energy was annealed by the learned potential PET-MAD. The amorphous ones were 4 from NEP89. VASP, in r²SCAN+rVV10 without spin, then relaxed each glass's atoms at 0 K. Springs hindered gas molecules from forming while it was hot. The density is an input. So fast a quench leaves far more dangling bonds than a real film has, and the composition may really crystallise or unmix.", "cell": "Number 2 of 4. One cell's values scatter about the glass's.", "atoms_in_the_cell": {"B": 11, "C": 83, "H": 15}, "structure": {"method": "A learned potential's quench, last relaxed in r²SCAN+rVV10 by our DFT code.", "cubic_cell_side_angstrom": 9.916, "positions_angstrom": {"B": [[0.52, 7.85, 7.69], [4.57, 9.62, 8.71], [3.42, 3.32, 9.01], [4.12, 9.01, 2.87], [0.59, 7.3, 0.49], [0.9, 1.78, 8.84], [8.45, 3.25, 7.92], [3.19, 9.56, 5.09], [6.38, 8.0, 4.95], [0.27, 5.4, 4.07], [4.26, 3.57, 3.23]], "C": [[7.55, 9.04, 4.65], [2.26, 1.14, 9.23], [5.69, 7.1, 3.82], [4.29, 5.34, 8.04], [1.03, 8.62, 6.44], [1.85, 1.09, 1.84], [3.4, 3.08, 4.45], [7.03, 1.21, 8.65], [4.09, 7.09, 6.42], [8.6, 6.08, 8.11], [8.31, 1.81, 8.52], [5.12, 9.91, 3.71], [8.14, 7.83, 6.56], [8.59, 8.76, 5.56], [2.71, 7.97, 9.32], [4.21, 8.4, 1.48], [7.3, 5.51, 7.86], [7.76, 6.31, 2.85], [5.86, 1.95, 8.37], [6.36, 6.34, 7.13], [7.56, 0.24, 3.79], [4.97, 6.21, 7.23], [5.53, 8.49, 0.87], [1.07, 2.77, 3.49], [2.46, 5.81, 5.22], [4.86, 2.52, 2.2], [2.15, 0.87, 0.64], [6.64, 7.08, 2.65], [2.09, 3.94, 9.4], [3.53, 8.54, 8.35], [8.71, 1.02, 3.52], [3.44, 1.83, 8.77], [4.66, 0.15, 5.0], [0.05, 8.97, 5.44], [5.68, 9.23, 9.62], [8.99, 7.3, 7.54], [2.54, 5.78, 1.13], [0.12, 0.54, 3.53], [1.61, 8.54, 3.53], [4.64, 4.08, 8.52], [8.03, 9.26, 9.86], [3.56, 5.41, 1.94], [5.88, 3.41, 8.25], [1.94, 7.2, 1.5], [3.73, 6.34, 5.16], [2.02, 3.57, 4.11], [9.01, 6.72, 2.33], [1.9, 5.22, 0.04], [8.59, 4.09, 5.44], [1.35, 7.41, 2.79], [2.85, 9.09, 3.7], [4.28, 5.17, 3.0], [8.98, 4.39, 4.04], [9.66, 5.36, 8.76], [1.31, 7.52, 8.97], [9.1, 7.51, 1.18], [7.34, 2.71, 2.47], [6.92, 9.84, 9.3], [7.69, 4.93, 3.36], [7.92, 8.16, 0.83], [1.17, 1.41, 2.95], [6.19, 1.93, 2.62], [4.65, 6.21, 4.03], [7.31, 4.13, 2.07], [9.44, 1.18, 8.99], [8.56, 2.28, 2.95], [6.67, 7.97, 1.53], [0.23, 6.55, 3.14], [0.54, 9.29, 4.15], [1.66, 4.89, 4.47], [9.32, 0.02, 9.84], [6.32, 0.71, 3.29], [3.02, 8.01, 0.81], [8.89, 3.15, 6.34], [4.63, 1.21, 8.44], [0.82, 6.03, 9.44], [3.37, 8.1, 6.96], [9.67, 4.0, 8.61], [2.38, 8.89, 6.21], [0.96, 3.31, 8.87], [6.84, 7.38, 6.32], [7.1, 4.1, 8.06], [9.62, 3.3, 3.12]], "H": [[3.72, 3.54, 5.4], [3.42, 2.0, 4.55], [1.88, 6.27, 6.02], [8.04, 4.35, 1.28], [7.95, 4.9, 5.79], [9.45, 0.38, 0.96], [9.81, 3.81, 2.16], [9.54, 2.31, 6.08], [4.98, 2.96, 1.2], [3.25, 5.61, 8.17], [6.85, 4.81, 4.05], [6.35, 4.48, 1.71], [4.14, 1.7, 2.11], [5.25, 0.7, 5.73], [0.24, 9.25, 9.74]]}}, "density": {"method": "It's an input.", "g_per_cm3": 1.93}, "pressure": {"method": "The static pressure at that density, in r²SCAN+rVV10 by our DFT code.", "known_error": "It was within 1.5 GPa of VASP's in 19 films. It depends on the quench, and isn't a prediction of a deposited film's stress.", "gpa": 3.7}, "thermal_conductivity": {"method": "Calculated by the harmonic theory of Allen and Feldman, in r²SCAN+rVV10 without spin, by our plane-wave PAW DFT code. That relaxed the cell's atoms again at its volume, to 0.003 eV/Å, and found its force constants by perturbation theory, at 500 eV and the k-point (¼, ¼, ¼). They were interpolated to 4×4×4 wavevectors. The long-ranged forces of the Born charges are left out in this cell, where the filled and empty levels at that k-point, which may be a defect's, lie within 0.5 eV, and the levels there are smeared by 0.05 eV. A mode's diffusivity sums its couplings to the others by the heat flux, and we gave that sum's delta function a Gaussian's standard deviation of 2.6 meV, which is four spacings of the lower half of the modes. The modes have Bose–Einstein statistics, and the structure is frozen at every temperature. Anharmonicity, the long free paths of sound waves, any electrons' heat and a film's interfaces are left out.", "known_error": "It failed its check, and can read far too low. For 17 films of silicon nitride, silicon and carbon at room temperature, it gave a median 0.7 of the measured value, and 0.4 to 1.0 for eight in ten. It told them apart no better than one constant does. Hydrogenated silicon came out at a third of the measured value, and a bulk diamond-like carbon at under a tenth. Three carbon films read 0.8 to 1.5 at room temperature, and 0.4 to 0.9 at 100 K.", "at_300_k_w_per_m_k": 1.57, "along_x_y_and_z_at_300_k_w_per_m_k": [2.08, 1.51, 1.11], "by_temperature_w_per_m_k": {"100 K": 0.414, "150 K": 0.729, "200 K": 1.04, "250 K": 1.32, "300 K": 1.57, "400 K": 1.94, "500 K": 2.19, "600 K": 2.36}}, "notes_on_the_results": {"remarks": ["2 of the 6 melts ended with crystallites or stacked layers, and are left out."]}, "run_times": ["r²SCAN+rVV10 relaxation, perturbation theory and Allen–Feldman sums in our DFT code (109 atoms): 307 s on 16 vCPUs (AMD EPYC)."]}